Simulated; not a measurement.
{"formula": "ZrI3", "space_group": "Pmmn", "property": "relaxed structure and ground state", "method": {"name": "vdW-DF-cx", "program": "VASP 6.6.1", "in_general": "The crystal is relaxed with density functional theory in VASP, a plane-wave PAW code, using vdW-DF-cx, a nonlocal van der Waals functional, with spin. DFT starts from a learned potential's guess (PET-MAD or PET-OMat) where that lies near the starting structure, and from the starting structure too where the guess goes far. A few collinear magnetic orders are tried wherever a moment survives, and the relaxation keeps the starting symmetry unless such an order lowers it. All this is at 0 K, for perfectly ordered crystals, without zero-point energy, spin–orbit coupling or a Hubbard U. VASP gives the energies, forces and stresses, and our own optimiser moves the atoms and the cell, with the stress corrected for the finite cutoff.", "caveats": ["An early structure has it in P6₃/mcm. This is the later one, in Pmmn, with Zr in pairs."]}, "structure": {"origin_choice": 2, "cell": {"a": 6.469, "b": 12.544, "c": 7.237}, "sites": [["Zr", "4f", 0.0001, 0.25, 0.2482], ["I", "2a", 0.25, 0.25, 0.9157], ["I", "2b", 0.25, 0.75, 0.4192], ["I", "4e", 0.25, 0.084, 0.4152], ["I", "4e", 0.25, 0.5837, 0.9173]], "relaxed_in": "vdW-DF-cx", "starting_structure": "a calculated one from the Materials Project", "before_relaxation": {"space_group": "Pmmn", "origin_choice": 2, "cell": {"a": 6.68, "b": 13.194, "c": 7.6}, "sites": [["Zr", "4f", 0.0178, 0.25, 0.2469], ["I", "2a", 0.25, 0.25, 0.9266], ["I", "2b", 0.25, 0.75, 0.4424], ["I", "4e", 0.25, 0.0904, 0.4076], ["I", "4e", 0.25, 0.595, 0.9081]]}}, "values": {"volume_Å3_per_atom": 36.7, "density_g_per_cm3": 5.34, "formation_energy_eV_per_atom": -0.958, "band_gap_eV": 0.0, "magnetic_order": "none"}, "notes_on_the_results": {"notes": ["Relaxed ZrI₃: space group Pmmn, which is within 0.1 Å of space group P6_3/mcm, 16 atoms in the primitive cell, 36.70 Å³ per atom, 5.34 g/cm³", "Neighbours: Zr has 6 I at 2.90 Å and 2 Zr at 3.23 and 3.24 Å [ZrI₆ octahedron]. I1 has 2 Zr at 2.90 Å (68° apart). I2 has 2 Zr at 2.90 Å (68° apart). I3 has 2 Zr at 2.90 Å (68° apart). I4 has 2 Zr at 2.90 Å (68° apart).", "The strongest bonds, judged by their lengths, form chains, and the shortest contact between those is I–I at 4.04 Å.", "Formation energy: −0.958 eV per atom, from hcp Zr (space group P6_3/mmc) and solid I₂ (space group Cmce).", "Magnetism: no moments. No lower state came from starting with parallel or opposed spins.", "Band gap (vdW-DF-cx): none, so it is a metal. The density of states at the Fermi level, averaged over about 0.1 eV, is 0.45 per eV per atom."]}, "run_times": {"this_calculation": ["The learned potential PET-MAD, first guess at the structure, which DFT may not use (16 atoms): 13 s on 4 vCPUs (AMD EPYC).", "VASP, vdW-DF-cx single point, 9 runs (light settings): from 75 s (16 atoms, 8 k-points, spin-polarised) to 7.5 min (32 atoms, 16 k-points, spin-polarised) on 32 vCPUs, summing to 24 min.", "The learned potential PET-OMat, finite-difference Hessian to precondition DFT's relaxation, 3 runs (16 atoms): 11 s each on 4 vCPUs (Intel Xeon), summing to 33 s.", "VASP, vdW-DF-cx relaxation, 3 runs (16 atoms): from 3.0 min (36 k-points, 3 steps) to 13 min (18 k-points, 9 steps) on 32 vCPUs, summing to 23 min.", "VASP, vdW-DF-cx single point with band energies (16 atoms, 72 k-points, bands at 72 k-points): 5.0 min on 32 vCPUs (Intel Xeon).", "Together these used 28 vCPU-hours."]}}